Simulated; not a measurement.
{"formula": "Rb2LiTiCl6", "space_group": "C2/m", "property": "Bader charges", "method": {"name": "r²SCAN+U+rVV10 (U = 1.4 eV on Ti), with Bader's analysis of the density", "program": "our DFT code", "known_error": "In our tests on over 100 crystals, our DFT code's and VASP's mean charges of an element differed by 0.01 e in the median, and by about 0.3 e at most, in perchlorates, where our DFT code's match a calculation with all the electrons."}, "notes": ["A Bader charge is not an oxidation state: in a salt it's usually smaller, and in an alloy it also counts how the atoms share the space.", "Our own script averages the atoms' charges, and gives any maximum of the density on a bond between two like atoms of a non-metal or metalloid to those atoms.", "The remaining notes are on the crystal's structure and ground state.", "In our tests on five chlorides and bromides, the gap in r²SCAN with a U was up to 1.5 eV too narrow.", "r²SCAN+U+rVV10 can choose the wrong magnetic order, or give one to a crystal that really has none.", "A U can give moments to a compound with one d electron that really has none, as it does the metal SrVO₃, and VO₂, whose ions really pair.", "With a U, an order of the d orbitals can distort a crystal far more than it really does."], "caution": "The crystal's structure or ground state is in some doubt; see the notes after the results.", "values": {"mean_charges_e": {"Rb": 0.89, "Li": 0.9, "Ti": 1.91, "Cl": -0.76}, "mean_basin_volumes_Å3": {"Rb": 27.8, "Li": 3.4, "Ti": 9.3, "Cl": 30.4}}, "structure": {"cell": {"a": 12.109, "b": 6.962, "c": 5.945, "beta": 90.57}, "sites": [["Rb", "4i", 0.3318, 0, 0.7489], ["Li", "2a", 0, 0, 0], ["Ti", "2c", 0, 0, 0.5], ["Cl", "4i", 0.1629, 0, 0.2601], ["Cl", "8j", 0.0809, 0.2453, 0.7387]], "relaxed_in": "r²SCAN+U+rVV10 (U = 1.4 eV on Ti)", "starting_structure": "a calculated one, made by putting other elements into a structure from the Materials Project or the Crystallography Open Database and relaxing it with the learned potential PET-OMat"}, "ground_state": {"method": "r²SCAN+U+rVV10", "program": "our DFT code", "energy_above_hull_meV_per_atom": 0, "magnetic_order": "antiferromagnetic", "kind_of_order_is_decided_in_this_method": false}, "notes_on_the_results": {"notes": ["The remaining notes are on the crystal's structure and ground state.", "The crystal's relaxation began in space group P-3m1 with 10 atoms in the primitive cell, and didn't keep that symmetry.", "The magnetic order is undecided, since the lowest states are too close to rank with confidence.", "The gap depends on the order: in r²SCAN+U+rVV10 and on the same k-points, another state, with a net moment of 1.0 μB per formula unit, has a gap that is 0.21 eV narrower."]}, "run_times": {"this_property": ["Our DFT code, r²SCAN+U+rVV10 single point with Bader charges (20 atoms, 96 k-points, spin-polarised): 77 s on 16 vCPUs (Intel Xeon)."]}}